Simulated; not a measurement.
{"formula": "CaAc2ZrO6", "space_group": "P2_1/c", "property": "electric field gradients and quadrupole couplings", "method": {"name": "r²SCAN", "program": "dft", "known_error": "In our tests on 74 crystals, 83 quadrupole couplings of various elements lay typically 10% from the measured ones, and within 25% four times in five, though small ones can be far off."}, "notes": ["The gradients are for atoms at rest. Vzz is the tensor's principal value of largest size. A coupling is the size of eQVzz/h, for the isotope's tabulated quadrupole moment Q (Stone, IAEA, INDC(NDS)-0833, 2021). A site's number counts its element's sites in the structure's order.", "We haven't compared a gradient at Ac with measurement, so the known error doesn't cover it.", "The values leave out spin–orbit coupling.", "The remaining notes are on the crystal's structure and ground state.", "The gap in r²SCAN is typically 20 to 30% too narrow, by our tests."], "caution": "Some of these results are doubtful; see the notes after them.", "structure": {"cell": {"a": 5.931, "b": 6.092, "c": 10.335, "beta": 125}, "sites": [["Ca", "2a", 0, 0, 0], ["Ac", "4e", 0.2362, 0.0473, 0.7484], ["Zr", "2d", 0.5, 0, 0.5], ["O", "4e", 0.1618, 0.1894, 0.4479], ["O", "4e", 0.2523, 0.7155, 0.4398], ["O", "4e", 0.3687, 0.042, 0.2636]], "relaxed_in": "r²SCAN", "starting_structure": "a calculated one from the Alexandria database"}, "values": {"sites": {"Ca": {"Vzz_1e21_V_per_m2": 0.61, "asymmetry": 0.5, "isotope": "43Ca", "quadrupole_coupling_size_MHz": 0.602, "highest_NQR_line_MHz": 0.126}, "Ac": {"Vzz_1e21_V_per_m2": -28.3, "asymmetry": 0.23}, "Zr": {"Vzz_1e21_V_per_m2": 2.31, "asymmetry": 0.9, "isotope": "91Zr", "quadrupole_coupling_size_MHz": 9.81, "highest_NQR_line_MHz": 2.64}, "O1": {"Vzz_1e21_V_per_m2": 2.39, "asymmetry": 0.44, "Vzz_axis": "at 87° to its shortest bond (to Zr)", "isotope": "17O", "quadrupole_coupling_size_MHz": 1.48, "highest_NQR_line_MHz": 0.428}, "O2": {"Vzz_1e21_V_per_m2": 2.21, "asymmetry": 0.13, "Vzz_axis": "at 87° to its shortest bond (to Zr)", "isotope": "17O", "quadrupole_coupling_size_MHz": 1.37, "highest_NQR_line_MHz": 0.408}, "O3": {"Vzz_1e21_V_per_m2": -0.92, "asymmetry": 0.94, "Vzz_axis": "towards a neighbouring Zr", "isotope": "17O", "quadrupole_coupling_size_MHz": 0.57, "highest_NQR_line_MHz": 0.152}}}, "ground_state": {"method": "r²SCAN", "program": "dft", "energy_above_hull_meV_per_atom": 0, "magnetic_order": "none"}, "notes_on_the_results": {"notes": ["By Löwdin's projections, O1's p orbital along the axis of Vzz holds 1.62 electrons, and the two across it 1.66 each on average; O2's p orbital along the axis of Vzz holds 1.63 electrons, and the two across it 1.66 each on average; O3's p orbital along the axis of Vzz holds 1.65 electrons, and the two across it 1.64 each on average. These counts move charge from anions to cations, so they compare only between sites with like neighbours, and to about 0.03 electron. In our tests an imbalance of under 0.2 electron followed the gradient poorly.", "Where the asymmetry is near 1, Vzz's sign and axis say little."]}, "run_times": {"this_property": ["r²SCAN single point with electric field gradients (20 atoms, 126 k-points): 21 s on 16 vCPUs (Intel Xeon).", "r²SCAN single point (20 atoms, 126 k-points): 19 s on 16 vCPUs (Intel Xeon).", "Together these used 11 vCPU-minutes."]}}